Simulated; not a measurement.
{"formula": "AgCd2GaSe4", "space_group": "I-42m", "property": "doping limits", "method": {"name": "r²SCAN+rVV10 supercells of the charged native defects, at one k-point, corrected for their size, and set against HSE06's band edges", "program": "VASP 6.6.1, with our DFT code for the band edges and the permittivity, and pydefect 0.10.1 for the correction", "known_error": "Where two crystals' limits differed by 0.75 eV or more, the one with the lower value had reached the higher measured carrier density in 26 of 26 p-type pairs, mostly against three oxides, and 36 of 47 n-type ones, and in wide gaps the limits can be too hopeful by 0.7 eV or more."}, "notes": ["The limits are from vacancies of Ag, Cd, Ga and Se; interstitial Ag, Cd, Ga and Se; the antisites Se on Ag, Se on Cd, Se on Ga, Ag on Se, Cd on Se, Cd on Ag, Ga on Se, Ga on Ag, Ga on Cd, Ag on Cd, Ag on Ga and Cd on Ga. Net charges are in brackets, with any spin. With its electrons paired, each is taken at its usual charges, or, if it has none, at growing charges of both signs, up to one that is too great for it, and beyond 4 only as far as its ions' full charges lead. Unpaired electrons are tried where one of those states has a level for them. A listed state needn't be the defect's stable one anywhere in the gap, and at a high charge may include carriers that the host traps beside it. The supercell has 48 atoms, and its images lie 11.2 Å apart. There, at one mean-value k-point, away from Γ, VASP relaxed 80 defect structures with PBEsol, and then, with r²SCAN+rVV10, each defect's best at each charge that it held. A relaxation stops, often at its first step in the second functional, once it is predicted to gain under 4 meV more in the first or 8 meV in the second, and that gain is counted. One that runs out of steps may have up to 50 meV left. The size correction (after Kumagai and Oba) uses a static permittivity of 10.1 to 10.2 by axis.", "A limit is the Fermi level at which the first of these native defects costs nothing, and says nothing of whether a dopant dissolves or is shallow.", "The remaining notes are on the crystal's structure and ground state.", "r²SCAN+rVV10 puts Cu's and Ag's filled d levels too high, so such a compound's gap is typically 0.6 to 1.1 eV too narrow, and can close."], "structure": {"cell": {"a": 6.053, "c": 11.533}, "sites": [["Ag", "2a", 0, 0, 0], ["Cd", "4d", 0, 0.5, 0.25], ["Ga", "2b", 0, 0, 0.5], ["Se", "8i", 0.2334, 0.2334, 0.383]], "relaxed_in": "r²SCAN+rVV10", "starting_structure": "a calculated one from the Alexandria database"}, "values": {"host_band_gap_eV": 1.44, "p_type_limit_above_valence_band_eV": 0.45, "n_type_limit_below_conduction_band_eV": 0.13, "growth_for_these_limits": "the best for each doping"}, "ground_state": {"method": "r²SCAN+rVV10", "program": "our DFT code", "energy_above_hull_meV_per_atom": 2, "magnetic_order": "none"}, "notes_on_the_results": {"notes": ["Aligned by the mean electrostatic potential, HSE06's valence-band top lies 0.33 eV below r²SCAN+rVV10's, and its conduction-band bottom 0.26 eV above r²SCAN+rVV10's, whose gap is 0.85 eV with the supercell's settings. The chemical potentials are bounded by the crystal's competing phases, calculated in our DFT code with r²SCAN+rVV10 at 0 K. Any lower form of its own formula is ignored. These energies put the crystal 2 meV per atom above its competing phases of other formulas, which is within the functional's error, so it is taken as level with them, which narrows the chemical potentials' range or fixes them.", "p-type limit: 0.45 eV, counted from the valence-band top into the gap. With the Fermi level there, Cd on Ag (+) costs nothing. This is with chemical potentials, counted from the elements at 0 K, of −0.16 eV for Ag, −1.40 eV for Cd, −1.80 eV for Ga and −0.05 eV for Se, in equilibrium with solid CdSe from the Materials Project, solid AgGaSe₂ from the Materials Project, solid AgSe₂ (structure by analogy) and solid Ag₉GaSe₆ from the Materials Project. The limit depends on how stable solid AgSe₂ really is, for which only a predicted structure was used.", "In that growth, with the Fermi level at the valence-band top, the formation energies, in the order in which the donors would pin it, are −0.45 eV for Cd on Ag (+), −0.33 eV for Ga on Cd (+), 0.04 eV for Ga on Ag (2+), 0.27 eV for interstitial Ag (+), 0.87 eV for interstitial Cd (2+), 1.48 eV for interstitial Ga (3+), 1.30 eV for Se on Cd (2+), 1.48 eV for the Se vacancy (2+), 2.28 eV for Se on Ag (3+), 2.29 eV for Ag on Se (3+), 0.82 eV for Se on Ag (+), 3.63 eV for Cd on Se (4+), 1.98 eV for interstitial Ga (2+, spin 1/2), 3.44 eV for Ga on Se (3+), 3.53 eV for Cd on Se (3+, spin 1/2), 1.20 eV for Se on Ga (+), 2.40 eV for Ag on Se (2+, spin 1/2), 1.20 eV for Ga on Ag (+, spin 1/2), 1.23 eV for Se on Cd (+, spin 1/2), 2.72 eV for Cd on Se (2+), 3.80 eV for Ga on Se (2+, spin 1/2), 2.15 eV for Ag on Se (+), 2.38 eV for interstitial Ga (+), 3.49 eV for Cd on Se (+, spin 1/2) and 4.09 eV for Ga on Se (+). Where a defect costs more at a greater charge, by these energies it never takes that charge with the Fermi level in the gap. Cd on Ag (+) has 4 Se at 2.69 Å, where Ag had 4 Se at 2.65 Å.", "n-type limit: 0.13 eV, counted from the conduction-band bottom into the gap. With the Fermi level there, the Ag vacancy (−) and Ag on Cd (−) cost nothing. By HSE06's edges that is too near the edge to tell whether n-type doping is hindered. This is with chemical potentials, counted from the elements at 0 K, of 0.00 eV for Ag, −1.04 eV for Cd, −1.24 eV for Ga and −0.41 eV for Se, in equilibrium with elemental Ag, solid CdSe from the Materials Project and solid AgGaSe₂ from the Materials Project.", "In that growth, with the Fermi level at the conduction-band bottom, the formation energies, in the order in which the acceptors would pin it, are −0.13 eV for the Ag vacancy (−), −0.13 eV for Ag on Cd (−), 0.21 eV for the Cd vacancy (2−), 0.12 eV for Cd on Ga (−), 0.80 eV for Ag on Ga (2−), 1.57 eV for the Ga vacancy (3−), 1.64 eV for the Ga vacancy (2−, spin 1/2), 1.06 eV for Ag on Ga (−, spin 1/2), 1.29 eV for the Cd vacancy (−, spin 1/2), 2.64 eV for the Se vacancy (2−), 3.06 eV for interstitial Se (2−), 5.80 eV for Ag on Se (3−), 4.31 eV for Ag on Se (2−, spin 1/2), 6.51 eV for Ga on Se (3−), 4.76 eV for Ga on Se (2−, spin 1/2), 2.40 eV for the Se vacancy (−, spin 1/2), 2.52 eV for Ga on Cd (−), 5.48 eV for Cd on Se (2−), 2.99 eV for interstitial Se (−, spin 1/2), 3.04 eV for Ag on Se (−), 4.02 eV for Ga on Se (−) and 4.16 eV for Cd on Se (−, spin 1/2). Where a defect costs more at a greater charge, by these energies it never takes that charge with the Fermi level in the gap. For a lower form of interstitial Se (2−) there is only a rough estimate from PBEsol, by which it would pin the Fermi level later. Around the Ag vacancy (−), its 4 nearest Se (at first 2.65 Å away) move about 0.15 Å inwards.", "Se on Ag (2+), Se on Cd (4+), Se on Cd (3+), Se on Ga (3+), Se on Ga (2+), Ga on Se (5+) and Ga on Se (4+) are left out, since each doesn't hold that charge here, and takes electrons from the valence band or from distant atoms. Cd on Se (4−) and Cd on Se (3−) are left out, since each doesn't hold that charge here, and gives electrons to the conduction band or to distant atoms. Whether a defect holds a charge was tested only in PBEsol or r²SCAN, so a state that is left out might be held with the Fermi level between r²SCAN's band edge and HSE06's. The n-type limit lies beyond r²SCAN's own band edge, so such a state could pin the Fermi level sooner. A hole or an electron in a wide orbital that is made of a band's own states is taken to move with that band's edge from r²SCAN to HSE06. The formation energies above include that change, which is 0.66 eV for Se on Ag (3+), 0.33 eV for Cd on Se (3+, spin 1/2), 0.33 eV for the Cd vacancy (−, spin 1/2), 0.52 eV for Ag on Se (3−), 0.26 eV for Ag on Se (2−, spin 1/2), 0.52 eV for Cd on Se (2−), 0.52 eV for Ga on Se (3−) and 0.52 eV for Ga on Cd (−)."]}, "run_times": {"this_property": ["Our DFT code, r²SCAN single point, 2 runs (8 atoms): 9 s (75 k-points) and 14 s (200 k-points) on 4 vCPUs (AMD EPYC).", "Our DFT code, r²SCAN single point with band energies, 3 runs (8 atoms, 5×5×5 k-mesh): from 10 s (bands at 3 k-points) to 25 s (bands at 70 k-points) on 4 vCPUs (AMD EPYC), summing to 47 s.", "Our DFT code, HSE06 single point with band energies (8 atoms, 75 k-points, bands at 1 k-point): 47 s on 16 vCPUs (AMD EPYC).", "Our DFT code, r²SCAN DFPT Γ-point phonons, permittivity and Born charges with their ground state (8 atoms, 5×5×5 k-mesh, further k-points of its own for the field's response): 67 s on 16 vCPUs (AMD EPYC).", "pydefect, finite-size charge corrections, 127 runs: 2 to 4 s each on 4 vCPUs, summing to 5.0 min.", "Its runs, timed or not, include those on the perfect crystal, and any on an element, but not those behind its hull of competing phases."]}}